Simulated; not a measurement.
{"conductor": "W (bcc)", "boundary": "Σ13 (431)[-111] symmetric tilt boundary", "disorientation_deg": 27.8, "guest": "Si", "series": ["The resistance that guests add to the Σ13 (431)[-111] symmetric tilt boundary of W (bcc)", "The resistance that Si adds to conductors' grain boundaries"], "method": "Landauer transmission at zero bias between two semi-infinite perfect crystals, from plane-wave PAW DFT in our DFT code, in r²SCAN, PBEsol, LAK (the meta-GGA of Lebeda, Aschebrock and Kümmel) and PBEsol+SOC (with spin–orbit coupling), all on one structure. The junction's potential comes from a slab of 78 atoms, with about 15 Å or more of each crystal, k-points that span 38 Å or more, a Gaussian smearing of 0.1 eV and no search for lower electronic states. Each crystal's potential comes from a bulk run of its own. The plane waves fade out smoothly around 330 eV in r²SCAN, 330 eV in PBEsol, 570 eV in LAK and 330 eV in PBEsol+SOC. The conductance per area, G, is averaged over the electrons' energies at 300 K, with the atoms at rest, and is summed over 1,489 inequivalent k-points in r²SCAN, which the program refined. With G₁ and G₂ the perfect crystals' ballistic conductances, the specific resistance is 1/G − (1/G₁ + 1/G₂)/2, a formula that takes the arriving electrons' directions to be randomised. 1 fΩ m² is 10⁻¹⁵ Ω m². Those sizes and methods are of the cell with 3.91 guests per nm². The clean boundary has the same cutoffs, in its own repeat.", "structure_found_by": "The clean boundary is flat, ordered and at 0 K. 2,739 trials on interatomic potentials, ranked by the learned potential PET-MAD, proposed its forms. r²SCAN relaxed the best in a periodic bicrystal, whose boundaries are about 13 Å apart, and this is the lowest that ended soundly, or the simplest that ties with it. It was then set between two perfect crystals at r²SCAN's lattice, which were held at the offset of that bicrystal's grains, and r²SCAN relaxed the 19 Å between them again, in a slab with about 7 Å or more of each. At 0.98 guests per nm², a learned potential proposed the guest's sites, r²SCAN relaxed 6 of them, and the lowest sound one was taken. Each denser cell starts from that site in a smaller repeat, with no new search, so it needn't be the lowest form at its coverage, and whether it would form wasn't calculated. Every cell was relaxed as a bicrystal with guests at one of its two boundaries, whose grains could part and slide, and then between perfect crystals as the clean one was. The guests are an ordered array, and not a random one. The dilute guest had no moment over 0.1 μB, so no cell has spin.", "tests": "On 15 ordered grain boundaries in 11 conductors, 25 Å of each crystal in the slab changed the resistance by at most 0.5%. Relaxing a region about 10 Å thicker around each of those boundaries changed its resistance by at most 2%. As a second code, SIESTA with TBtrans repeated 200 of our smaller ordered boundaries in PBEsol, on the same structures and by the same formula. Of those, 95 had a guest, and 183 were drawn at random. It gave no result on 2 more. Our DFT code's whole resistance differed from SIESTA's by a median 1.3%, and by at most 20%. In seven null tests, in which the guest was the host's own atom in a shaken supercell, the resistance came within 1.5% of the clean boundary's, and our margin for a real change is twice that. Without the refined run, what the guests add in the main method moved by a median 0.2% of the clean boundary's resistance, and by at most 3%, in 51 cells of 19 cases. A null test at copper's coherent twin was then 3.6% off, so without that run the margin is 7% at a boundary that reflects under a tenth.", "lab_check": "We found no usable measurement of what a known amount of an impurity adds to a boundary's resistance. On elemental metals' clean boundaries this method missed its lab check, as in earlier studies, since real polycrystals resisted up to several times as much.", "the_dilute_site": {"about": "In r²SCAN, PBEsol and RPBE, on r²SCAN's structures, scaled to each method's lattice, at a fixed length and at 0 K. A negative energy favours the boundary over the guest's lowest site in the bulk. In 20 tests, twice the area moved such an energy by about 0.04 eV on average (3 to 6% of the mean size), and by 0.2 eV at most. The lab check above isn't of these energies.", "sort": "in place of W", "distance_from_the_boundary's_plane_A": 0.68, "segregation_energy_eV": {"r²SCAN": -1.21, "PBEsol": -1.08, "RPBE": -1.08}}, "by_coverage": [{"guests_per_nm2": 0.98, "guests'_spacing_along_their_rows_and_between_those_A": [10.4, 9.8], "doubts": ["Some of these results are doubtful; see the notes after them."], "results": {"r²SCAN": {"specific_resistance_fOhm_m2": 1.51, "conductance_per_fOhm_m2": 0.3673, "perfect_crystal's_ballistic_conductance_per_fOhm_m2": 0.824, "percent_of_channels_reflected": 55.4, "program's_estimate_of_the_k_sum's_error_in_the_conductance_percent": 0.7}, "PBEsol": {"specific_resistance_fOhm_m2": 1.37, "conductance_per_fOhm_m2": 0.4049, "perfect_crystal's_ballistic_conductance_per_fOhm_m2": 0.907, "percent_of_channels_reflected": 55.4, "program's_estimate_of_the_k_sum's_error_in_the_conductance_percent": 0.8}, "LAK": {"specific_resistance_fOhm_m2": 1.82, "conductance_per_fOhm_m2": 0.3111, "perfect_crystal's_ballistic_conductance_per_fOhm_m2": 0.718, "percent_of_channels_reflected": 56.7, "program's_estimate_of_the_k_sum's_error_in_the_conductance_percent": 0.8}, "PBEsol+SOC": {"specific_resistance_fOhm_m2": 1.61, "conductance_per_fOhm_m2": 0.3439, "perfect_crystal's_ballistic_conductance_per_fOhm_m2": 0.768, "percent_of_channels_reflected": 55.2, "program's_estimate_of_the_k_sum's_error_in_the_conductance_percent": 0.9}}, "clean_boundary's_specific_resistance_fOhm_m2": {"r²SCAN": 1.48, "PBEsol": 1.32, "LAK": 1.9, "PBEsol+SOC": 1.54}, "added_resistance_fOhm_m2": {"r²SCAN": 0.03, "PBEsol": 0.05, "LAK": -0.07, "PBEsol+SOC": 0.06}, "added_as_percent_of_the_clean": {"r²SCAN": 2, "PBEsol": 4, "LAK": -4, "PBEsol+SOC": 4}, "agreement": "The methods disagree on the sign.", "in_r²SCAN": {"guest's_neighbours_within_1.25_times_its_shortest_bonds_A": {"W": [2.49, 2.5, 2.64, 2.71, 2.75, 2.75, 2.87, 2.91, 2.92, 3.04]}, "widening_over_the_clean_boundary_A": -0.05, "grains'_slide_from_the_start_A": 0.05, "largest_change_in_a_distance_under_3.5_A_from_the_start_A": 0.03, "guest's_Bader_charge_e": -0.57}, "notes_on_the_results": {"doubts": ["The methods differ by more than twofold on what the guest adds, so its size is unsettled.", "In r²SCAN and PBEsol and LAK and PBEsol+SOC this cell or the clean one lacks the second, refined self-consistent run, so their difference is less sure.", "In the transmission's longer slab r²SCAN leaves a force of 0.11 eV/Å on a relaxed atom."]}}, {"guests_per_nm2": 3.91, "guests'_spacing_along_their_rows_and_between_those_A": [2.7, 9.3], "doubts": ["Some of these results are doubtful; see the notes after them."], "results": {"r²SCAN": {"specific_resistance_fOhm_m2": 1.52, "conductance_per_fOhm_m2": 0.3656, "perfect_crystal's_ballistic_conductance_per_fOhm_m2": 0.823, "percent_of_channels_reflected": 55.6, "program's_estimate_of_the_k_sum's_error_in_the_conductance_percent": 0.7}, "PBEsol": {"specific_resistance_fOhm_m2": 1.37, "conductance_per_fOhm_m2": 0.4046, "perfect_crystal's_ballistic_conductance_per_fOhm_m2": 0.907, "percent_of_channels_reflected": 55.4, "program's_estimate_of_the_k_sum's_error_in_the_conductance_percent": 0.7}, "LAK": {"specific_resistance_fOhm_m2": 1.8, "conductance_per_fOhm_m2": 0.3133, "perfect_crystal's_ballistic_conductance_per_fOhm_m2": 0.719, "percent_of_channels_reflected": 56.4, "program's_estimate_of_the_k_sum's_error_in_the_conductance_percent": 0.7}, "PBEsol+SOC": {"specific_resistance_fOhm_m2": 1.57, "conductance_per_fOhm_m2": 0.3479, "perfect_crystal's_ballistic_conductance_per_fOhm_m2": 0.769, "percent_of_channels_reflected": 54.8, "program's_estimate_of_the_k_sum's_error_in_the_conductance_percent": 0.8}}, "clean_boundary's_specific_resistance_fOhm_m2": {"r²SCAN": 1.48, "PBEsol": 1.32, "LAK": 1.9, "PBEsol+SOC": 1.54}, "added_resistance_fOhm_m2": {"r²SCAN": 0.04, "PBEsol": 0.05, "LAK": -0.1, "PBEsol+SOC": 0.03}, "added_as_percent_of_the_clean": {"r²SCAN": 3, "PBEsol": 4, "LAK": -5, "PBEsol+SOC": 2}, "agreement": "The methods disagree on the sign.", "in_r²SCAN": {"guest's_neighbours_within_1.25_times_its_shortest_bonds_A": {"W": [2.47, 2.52, 2.58, 2.65, 2.68, 2.7, 3.0, 3.06], "Si": [2.74, 2.74]}, "widening_over_the_clean_boundary_A": -0.19, "grains'_slide_from_the_start_A": 0.74, "largest_change_in_a_distance_under_3.5_A_from_the_start_A": 1.46, "guest's_Bader_charge_e": -0.53}, "notes_on_the_results": {"doubts": ["From its start at the searched site the grains slid by 0.7 Å, and neighbours' distances changed by up to 1.5 Å. So the boundary has changed its form, and the added resistance includes that.", "The methods differ by more than twofold on what the guest adds, so its size is unsettled.", "In r²SCAN and PBEsol and LAK and PBEsol+SOC this cell or the clean one lacks the second, refined self-consistent run, so their difference is less sure.", "In the transmission's longer slab r²SCAN leaves a force of 0.12 eV/Å on a relaxed atom."]}}], "the_boundary": {"about": "In r²SCAN, for the clean boundary in the periodic bicrystal. A bond joins atoms within 3.83 Å. An atom is disturbed if its neighbours lie, as a root mean square, over a tenth of the shortest bond from their places in either grain.", "lattice_constants_A": [3.169, 3.169, 3.169], "energy_J_m2": 2.544, "excess_volume_A3_per_A2": 0.31, "repeat's_area_A2": 25.6, "the_boundary's_plane_is": "a glide plane", "disturbed_atoms_per_nm2": 31.2, "net_bonds_missing_per_nm2": 7.8, "shortest_distances_A": {"bicrystal": {"W–W": 2.54}, "bulk": {"W–W": 2.74}}}, "structure_at_3.91_guests_per_nm2": {"guest's_place_among_the_atoms_between_counted_from_0": 14, "repeat_in_the_plane_A": [[2.7444, 0.0, 0.0], [0.9148, 9.3292, 0.0]], "lower_crystal": {"fills_the_heights_below_A": 3.266, "vectors_A": [[2.7444, 0.0, 0.0], [0.9148, 9.3292, 0.0], [-0.9148, 2.5117, 0.6215]], "atoms_A": [["W", 0.64, 1.072, 6.063]]}, "atoms_between_A": [["W", 2.477, 0.355, 3.578], ["W", 1.551, 2.862, 4.199], ["W", 0.635, 5.369, 4.814], ["W", 2.468, 7.883, 5.44], ["W", 0.639, 1.071, 6.067], ["W", 2.474, 3.582, 6.694], ["W", 1.562, 6.092, 7.288], ["W", 3.387, 8.618, 7.923], ["W", 1.553, 1.775, 8.564], ["W", 0.655, 4.307, 9.186], ["W", 2.468, 6.823, 9.714], ["W", 0.654, 0.001, 10.474], ["W", 2.482, 2.481, 10.988], ["W", 1.572, 5.146, 11.679], ["Si", 2.513, 7.58, 12.118], ["W", 0.735, 3.245, 13.264], ["W", 1.723, 0.678, 13.3], ["W", 0.949, 7.415, 14.282], ["W", 1.798, 4.971, 14.93], ["W", 2.656, 2.363, 15.545], ["W", 1.788, 9.225, 16.038], ["W", 2.727, 6.728, 16.757], ["W", 0.879, 4.211, 17.377], ["W", 1.791, 1.678, 17.984], ["W", 0.876, 8.512, 18.581], ["W", 1.794, 5.995, 19.238], ["W", 2.697, 3.473, 19.85], ["W", 0.873, 0.962, 20.47], ["W", 2.701, 7.79, 21.088], ["W", 0.884, 5.278, 21.714]], "upper_crystal": {"fills_the_heights_above_A": 22.021, "vectors_A": [[-2.7444, 0.0, 0.0], [-0.9148, -9.3292, 0.0], [0.9148, -2.5117, 0.6215]], "atoms_A": [["W", 3.619, 8.507, 18.603]]}}, "run_times": ["r²SCAN relaxation between two leads, in our DFT code (52 atoms): 14 s on one H200.", "r²SCAN relaxation of a bicrystal and its third vector, in our DFT code, 2 runs (160 atoms): 118 to 218 s each on 32 vCPUs (AMD EPYC, AMD EPYC 9755).", "r²SCAN relaxation between two leads, in our DFT code, 2 runs (52 to 208 atoms): 52 to 662 s each on 32 vCPUs (AMD EPYC, Intel Xeon).", "r²SCAN transmission in our DFT code, 3 runs (78 to 312 atoms): 100 to 574 s each on one H100.", "PBEsol transmission in our DFT code, 3 runs (78 to 312 atoms): 102 to 602 s each on one H100.", "LAK transmission in our DFT code, 2 runs (78 to 312 atoms): 151 to 1,038 s each on one H100.", "PBEsol+SOC transmission in our DFT code, 3 runs (78 to 312 atoms): 405 to 5,319 s each on one H100.", "LAK transmission in our DFT code (78 atoms): 1,147 s on 32 vCPUs (AMD EPYC).", "r²SCAN relaxation of a bicrystal and its third vector, in our DFT code, 2 runs (40 atoms): 26 to 121 s each on 16 vCPUs (AMD EPYC)."]}